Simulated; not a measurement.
{"formula": "PbCu2O2", "space_group": "C2/c", "property": "the gap in a hybrid made for molecules, with unscreened exchange at long range", "method": {"name": "a long-range corrected hybrid, starting from the crystal as relaxed in r²SCAN", "program": "dft", "settings": {"hybrid": "LC-wPBE"}, "run_in": "LC-ωPBE", "as_run": ["The DFT code calculated the crystal as relaxed in r²SCAN, with no atom moved, in LC-ωPBE, which has no exact exchange at short range and 100% at long range, on PBE."], "in_general": "CAM-B3LYP (Yanai et al., 2004) and LC-ωPBE (Vydrov and Scuseria, 2006) lack a crystal's screening. Spin–orbit coupling and zero-point motion are left out. Allowing for those, in our tests CAM-B3LYP's gaps were 1 to 3 eV too wide in semiconductors and main-group oxides, and LC-ωPBE's 4 to 5, reaching 5 and 7 with partly filled d shells. CAM-B3LYP was within about 1 eV in alkali halides and alkaline-earth fluorides. The DFT code gives the levels and the moments. Our own scripts find the band edges, taking levels between the k-mesh's points from a like hybrid of shorter range.", "caveats": ["Spin–orbit coupling, which is left out, may narrow this gap. In our tests on 186 insulators with lead, pooled over methods from PBE and r²SCAN to hybrids and G₀W₀, it took 0.3 eV off the gap in the median, and up to 1.4."]}, "notes": ["The DFT code calculated the crystal as relaxed in r²SCAN, with no atom moved, in LC-ωPBE, which has no exact exchange at short range and 100% at long range, on PBE."], "values": {"band_gap_by_LC-ωPBE_in_eV": 6.25}, "structure": {"cell": {"a": 8.125, "b": 8.349, "c": 6.013, "beta": 132.51}, "sites": [["Pb", "4e", 0, 0.3769, 0.25], ["Cu", "4a", 0, 0, 0], ["Cu", "4c", 0.25, 0.25, 0], ["O", "8f", 0.1709, 0.1803, 0.2074]], "relaxed_in": "r²SCAN", "starting_structure": "a measured one from the Crystallography Open Database"}, "notes_on_the_results": {"notes": ["Band gap (LC-ωPBE): 6.25 eV, indirect, from the zone-boundary point k = (0.5, 0.5, 0) to the zone-boundary point k = (0, 1, 0). The least direct gap is 6.56 eV, at the zone-boundary point k = (0, 1, 0). Spin–orbit coupling, which is left out, may narrow this gap. In our tests on 186 insulators with lead, pooled over methods from PBE and r²SCAN to hybrids and G₀W₀, it took 0.3 eV off the gap in the median, and up to 1.4. r²SCAN's own gap is 0.85 eV, from the zone-boundary point k = (0.5, 0.5, −0.5) to the zone-boundary point k = (0, 1, 0), and its least direct gap is 0.99 eV. Here k is in the reciprocal axes of the conventional cell."]}, "run_times": {"this_calculation": ["LC-ωPBE single point (10 atoms, 5×5×5 k-mesh): 77 s on 16 vCPUs (AMD EPYC).", "The DFT code, double-range-separated hybrid single point with band energies (10 atoms, 5×5×5 k-mesh, bands at 7 k-points): 99 s on 16 vCPUs (AMD EPYC).", "Together these used 47 vCPU-minutes."]}}